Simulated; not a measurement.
{"guest": "Al", "face": "TiN(100)", "about": "Al in place of Ti, from the face inwards. That bears on whether it gathers at the face of a growing film of TiN, or is buried in it.", "method": "Plane-wave PAW DFT in VASP 6.6.1, with its usual datasets at 450 eV. rev-vdW-DF2 made the structures, from the proposals of the learned potential PET-MAD. RPBE, BEEF-vdW and r²SCAN+rVV10 are single points on those, with all lengths scaled to each one's own lattice. The face is an ideal one, in a small cell with no other defect, and energies are electronic unless they say otherwise. The slab is Ti48N48, 10.6 Å thick with its lowest 32 atoms held, in a cell of 0.72 nm² by 24.1 Å. Its k-mesh is 3×3 for structures and 4×4 shifted for energies, which are extrapolated from a Gaussian smearing of 0.2 eV, and have a dipole correction. The slab's runs have no spin, and each state was tested for a magnet from one start in rev-vdW-DF2. Against rev-vdW-DF2's, lengths are +1.1% in RPBE, +0.6% in BEEF-vdW, +0.0% in r²SCAN+rVV10. The guest is counted from solid Al, and the atom that it replaces from solid Ti, which needn't be in equilibrium with this compound.", "search": "One Ti atom was replaced in each of 3 of its planes. At each site, PET-MAD relaxed 32 starts up to 1.5 Å off the site, and DFT the lowest one or two that stayed within 2.4 Å of it and left the other atoms on theirs. Any structure in which whole planes of the film had slid was set aside, even if lower, since these values are for the unfaulted film. The guest may be lower between the atoms, on top of the face, or where a neighbour has filled the site, none of which is sought here, and nor is any barrier.", "known_errors": ["Our check against measurements, mostly quoted ones, had only lone atoms in pure metals, with no halogen and only two on a lattice site. It added the interstitials' zero-point energies. For the deepest H's energy against the enthalpy of solution in the bulk, in 14 cases (H), rev-vdW-DF2 was off by a mean 0.11 eV (24% of their mean size), and by 21% in the changes between them, which met our mark. The first figure is 42% in RPBE, 52% in BEEF-vdW and 23% in r²SCAN+rVV10. For the face's state against the deepest, beside the enthalpy of segregation, in 15 cases (C, S, Si and H), rev-vdW-DF2 was off by a mean 0.29 eV (23% of their mean size), and by 56% in the changes between them, which missed our mark. The first figure is 25% in RPBE, 25% in BEEF-vdW and 30% in r²SCAN+rVV10. Those on a lattice site were off by 0.70 eV (50%) and 0.75 eV (79%), against measurements that we had marked beforehand as weak.", "In random samples, the differences between a case's states and tops moved by a mean 0.01 eV (1% of their mean size) and at most 0.10 eV, in 174 cases, with two more k-points each way in rev-vdW-DF2. Lone atoms' formation energies then moved by a mean 0.01 eV (1% of their mean size) and at most 0.14 eV, in 171 cases. The Bader charges' grid wasn't tested.", "Our DFT code, a second code with its own datasets, differed on the energies between states and tops by a mean 0.02 eV (1% of their mean size) and at most 0.14 eV, in 122 cases, and in r²SCAN+rVV10 by a mean 0.02 eV (1% of their mean size) and at most 0.15 eV, in 122 cases. It didn't repeat the formation energies.", "On lattice sites, a larger slab moved those differences in rev-vdW-DF2 by a mean 0.11 eV (13% of their mean size) and at most 0.53 eV, in 18 cases, and the formation energies by a mean 0.09 eV (5% of their mean size) and at most 0.59 eV, in 20 cases.", "Between the atoms, a larger slab moved those differences in rev-vdW-DF2 by a mean 0.08 eV (4% of their mean size) and at most 0.37 eV, in 9 cases, and the formation energies by a mean 0.05 eV (4% of their mean size) and at most 0.20 eV, in 9 cases.", "With three times the starts, on the same potential, 1 of 119 states and 1 of 15 tops were new or over 0.05 eV lower."], "sites": [{"site_under_the_outermost_atoms_Å": 0.2, "the_guest_lies": "in the site", "formation_energy_eV": {"rev-vdW-DF2": 1.66, "RPBE": 1.67, "BEEF-vdW": 1.61, "r²SCAN+rVV10": 1.66, "range": "0.06 eV, 4% of their mean size", "signs": "agree"}, "energy_over_that_at_4.2_Å_eV": {"signs": "too near zero to tell"}, "in_rev-vdW-DF2": {"move_off_the_site_Å": 0.04, "height_over_the_clean_face's_outermost_atoms_Å": -0.13, "nearest_neighbours_Å": {"N": [1.98, 2.06, 2.06, 2.06, 2.06]}, "bader_charge_e": 2.35, "largest_move_of_a_film_atom_Å": 0.06, "it_and_its_neighbours_Å": "Al 0.00 0.00 -0.13; N 0.00 0.00 -2.11; N -2.06 0.00 -0.02; N 0.00 2.06 -0.02; N 2.06 0.00 -0.02; N 0.00 -2.06 -0.02"}}, {"site_under_the_outermost_atoms_Å": 2.2, "the_guest_lies": "in the site", "formation_energy_eV": {"rev-vdW-DF2": 1.74, "RPBE": 1.67, "BEEF-vdW": 1.63, "r²SCAN+rVV10": 1.71, "range": "0.11 eV, 7% of their mean size", "signs": "agree"}, "energy_over_that_at_4.2_Å_eV": {"signs": "agree"}, "in_rev-vdW-DF2": {"move_off_the_site_Å": 0.01, "height_over_the_clean_face's_outermost_atoms_Å": -2.19, "nearest_neighbours_Å": {"N": [2.02, 2.04, 2.04, 2.04, 2.04, 2.07]}, "bader_charge_e": 2.41, "largest_move_of_a_film_atom_Å": 0.12, "it_and_its_neighbours_Å": "Al 0.00 0.00 -2.19; N 0.00 0.00 -4.21; N -2.04 0.00 -2.16; N 0.00 -2.04 -2.16; N 0.00 2.04 -2.16; N 2.04 0.00 -2.16; N 0.00 0.00 -0.12"}}, {"site_under_the_outermost_atoms_Å": 4.2, "the_guest_lies": "in the site", "formation_energy_eV": {"rev-vdW-DF2": 1.64, "RPBE": 1.58, "BEEF-vdW": 1.54, "r²SCAN+rVV10": 1.64, "range": "0.10 eV, 6% of their mean size", "signs": "agree"}, "in_rev-vdW-DF2": {"move_off_the_site_Å": 0.05, "height_over_the_clean_face's_outermost_atoms_Å": -4.29, "nearest_neighbours_Å": {"N": [2.03, 2.04, 2.04, 2.04, 2.04, 2.07]}, "bader_charge_e": 2.42, "largest_move_of_a_film_atom_Å": 0.08, "it_and_its_neighbours_Å": "Al 0.00 0.00 -4.29; N 0.00 0.00 -6.32; N 2.04 0.00 -4.30; N 0.00 2.04 -4.30; N 0.00 -2.04 -4.30; N -2.04 0.00 -4.30; N 0.00 0.00 -2.22"}}], "run_times": ["rev-vdW-DF2 single points on a crystal at several volumes in VASP, 3 runs (1 to 2 atoms): 364 to 539 s each on 16 vCPUs (AMD EPYC).", "RPBE single points on a crystal at several volumes in VASP, 3 runs (1 to 2 atoms): 19 to 63 s each on 16 vCPUs (AMD EPYC).", "BEEF-vdW single points on a crystal at several volumes in VASP, 3 runs (1 to 2 atoms): 347 to 542 s each on 16 vCPUs (AMD EPYC).", "r²SCAN+rVV10 single points on a crystal at several volumes in VASP, 3 runs (1 to 2 atoms): 100 to 160 s each on 16 vCPUs (AMD EPYC).", "a search with the learned potential PET-MAD, 4 runs (96 atoms): 50 to 79 s each on 16 vCPUs (AMD EPYC).", "rev-vdW-DF2 relaxation of a slab in VASP, with the learned potential PET-MAD choosing the steps, 5 runs (96 atoms): 1,953 to 4,215 s each on 16 vCPUs (AMD EPYC).", "rev-vdW-DF2 single point on a slab in VASP, with Bader's charges by critic2, 4 runs (96 atoms): 901 to 2,636 s each on 16 vCPUs (AMD EPYC).", "RPBE, BEEF-vdW and r²SCAN+rVV10 single points on a slab in VASP, 4 runs (96 atoms): 3,771 to 6,830 s each on 16 vCPUs (AMD EPYC, Intel Xeon).", "rev-vdW-DF2 test for spin in VASP, 4 runs (96 atoms): 4,110 to 20,548 s each on 16 vCPUs (AMD EPYC)."]}